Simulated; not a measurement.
{"formula": "Cu6FeSnS8", "space_group": "F-43m", "property": "relaxed structure and formation energy", "method": {"name": "r²SCAN", "program": "dft", "known_error": "On magnetic metals in our tests, it missed measured formation enthalpies by 0.08 eV per atom and volumes by 2% on average. Its competing phases and elements may have used any of our builds. Put on one zero, their energies agreed within 0.13 meV per atom in nine of ten, but about one magnetic run in fifty ended in another state."}, "notes": ["A learned potential took the relaxation's first steps, and DFT finished it. No distortion of lower symmetry was looked for, except any that an order of spins or orbitals brings, so the crystal may be unstable against one.", "The values with spin–orbit coupling rest on a further run, with no atom moved and the spins started along c. All the others leave it out.", "The hull is built from a list of measured and predicted phases of these elements, in the same method. Most of those were relaxed by a learned potential and then loosely by DFT, which in a few left the potential's cell as it was.", "In our tests the cohesive energies of 22 transition metals missed by 0.4 eV per atom on average, and a compound carries its elements' errors in proportion.", "The states at the Fermi level are averaged over about 0.1 eV.", "A label such as S1 counts that element's sites, in the structure's order.", "Our list of phases has no other structure of this formula, so none was compared.", "Without a U, r²SCAN can turn an insulating sulfide or selenide with moments into a metal, as r²SCAN did GaV₄S₈ in our tests, though most such metals had no gap in HSE06 either.", "r²SCAN can give a metal moments that are too large, or that the real one lacks, and can choose the wrong order."], "structure": {"cell": {"a": 10.567}, "sites": [["Cu", "24f", 0.2439, 0, 0], ["Fe", "4c", 0.25, 0.25, 0.25], ["Sn", "4d", 0.75, 0.75, 0.75], ["S", "16e", 0.1263, 0.1263, 0.1263], ["S", "16e", 0.6182, 0.6182, 0.6182]], "relaxed_in": "r²SCAN", "before_relaxation": {"source": "a calculated one, made by putting other elements into a structure from the Materials Project or the Crystallography Open Database and relaxing it with the learned potential PET-OMat", "space_group": "F-43m", "cell": {"a": 10.6}, "sites": [["Cu", "24f", 0.2429, 0, 0], ["Fe", "4c", 0.25, 0.25, 0.25], ["Sn", "4d", 0.75, 0.75, 0.75], ["S", "16e", 0.1283, 0.1283, 0.1283], ["S", "16e", 0.6178, 0.6178, 0.6178]]}}, "values": {"formation_energy_eV_per_atom": -0.414, "energy_above_hull_meV_per_atom": 12, "cohesive_energy_eV_per_atom": 3.85, "band_gap_eV": 0.0, "states_at_fermi_level_per_eV_per_atom": 0.56, "unenhanced_sommerfeld_coefficient_mJ_per_K2_per_mol_of_atoms": 1.31, "density_g_per_cm3": 4.57, "volume_Å3_per_atom": 18.44, "magnetic_order": "ferromagnetic", "kind_of_order_is_decided_in_this_method": true, "net_moment_μB_per_formula_unit": 2.08, "formation_energy_with_spin_orbit_eV_per_atom": -0.414, "band_gap_with_spin_orbit_eV": 0.0, "states_at_fermi_level_with_spin_orbit_per_eV_per_atom": 0.55, "dimensions_of_bonding": 3, "is_polar": false, "nearest_neighbours_Å": {"Cu–S": 2.26, "Fe–S": 2.26, "Sn–S": 2.41}, "neighbours": {"Cu": "4 S (2 at 2.26 and 2 at 2.29 Å) [CuS₄ tetrahedron, angles 101 to 113°]", "Fe": "4 S at 2.26 Å [FeS₄ tetrahedron]", "Sn": "4 S at 2.41 Å [SnS₄ tetrahedron]", "S1": "3 Cu at 2.26 Å and 1 Fe at 2.26 Å", "S2": "3 Cu at 2.29 Å and 1 Sn at 2.41 Å"}, "shortest_distances_of_other_pairs_Å": {"Cu–Cu": 3.65, "Cu–Fe": 3.74, "Cu–Sn": 3.74}, "lowest_mixture_of_other_formulas": [{"formula": "Cu3SnS4", "space_group": "I-42m", "share_of_atoms": 0.5, "formation_energy_eV_per_atom": -0.435, "structure_is_from": "Alexandria"}, {"formula": "CuFeS2", "space_group": "I-42d", "share_of_atoms": 0.25, "formation_energy_eV_per_atom": -0.539, "structure_is_from": "the Materials Project"}, {"formula": "CuS", "space_group": "R-3m", "share_of_atoms": 0.25, "formation_energy_eV_per_atom": -0.293, "structure_is_from": "our own calculations"}], "energy_above_that_mixture_meV_per_atom": 12}, "notes_on_the_results": {"notes": ["Through its 4 S, Cu shares corners with 8 Cu (Cu–S–Cu 108 to 113°), 2 Fe and 2 Sn. Through its 4 S, Fe shares corners with 12 Cu. Through its 4 S, Sn shares corners with 12 Cu.", "The formation energy is relative to fcc Cu, ferromagnetic bcc Fe, grey Sn and orthorhombic S₈.", "The CuS in the mixture lies 8 meV per atom below a measured form, which is in space group P6_3/mmc (COD 9009723)."]}, "run_times": {"relaxation_and_ground_state": ["The learned potential PET-OMat, first guess at the structure, which DFT may not use (16 atoms): 7 s on 4 vCPUs (Intel Xeon).", "r²SCAN single point, 9 runs (16 atoms): from 12 s (4×4×4 k-mesh, spin-polarised, light settings) to 60 s (5×5×5 k-mesh, spin-polarised, light settings) on 4 vCPUs, summing to 3.0 min.", "r²SCAN single point, 2 runs (32 atoms, 64 k-points, spin-polarised, light settings): 37 to 43 s each on 16 vCPUs (Intel Xeon).", "r²SCAN relaxation, 3 runs (spin-polarised): from 13 s (16 atoms, 5×5×5 k-mesh, 5 steps) to 38 s (32 atoms, 64 k-points, 4 steps) on 16 vCPUs, summing to 70 s.", "r²SCAN single point, 4 runs (spin-polarised): from 31 s (16 atoms, 256 k-points, light settings) to 3.1 min (64 atoms, 64 k-points, light settings) on 4 vCPUs, summing to 6.5 min.", "r²SCAN single point, 2 runs (spin-polarised): 1.8 min (32 atoms, 392 k-points) and 3.3 min (64 atoms, 256 k-points) on 16 vCPUs (AMD EPYC).", "r²SCAN relaxation, 2 runs (spin-polarised): 84 s (64 atoms, 49 k-points, 4 steps) and 97 s (16 atoms, 9×9×9 k-mesh, 2 steps) on 16 vCPUs (Intel Xeon).", "r²SCAN relaxation (32 atoms, 64 k-points, spin-polarised, 4 steps): 6.4 min on 16 vCPUs (AMD EPYC).", "r²SCAN single point, 2 runs (32 atoms, 392 k-points, spin-polarised): 5.5 to 18 min each on 32 vCPUs (AMD EPYC).", "r²SCAN single point with band energies, 3 runs (16 atoms, 1,024 k-points, spin-polarised): from 81 s (bands at 27 k-points) to 1.8 min (bands at 10 k-points) on 4 vCPUs, summing to 4.7 min.", "r²SCAN single point with density of states (16 atoms, 4×4×4 k-mesh, 8×8×8 k-mesh for the density of states, spin-polarised): 25 s on 4 vCPUs (Intel Xeon 6975P-C).", "r²SCAN+SOC single point with density of states (16 atoms, 4×4×4 k-mesh, 8×8×8 k-mesh for the density of states): 4.5 min on 4 vCPUs (Intel Xeon Platinum 8488C).", "Together these used 18 vCPU-hours."]}}